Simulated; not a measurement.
{"formula": "Mn2FeGa3", "space_group": "Cmce", "property": "magnetic moments under pressure", "method": {"name": "r²SCAN, from cells of slightly less and more volume with the shape and atoms relaxed, at 0 K", "program": "dft", "known_error": "In our tests of r²SCAN on three strongly magnetic metals, the net moment's fall with pressure was within 12% of the measured one in two of them, but three times too small in YFe₂, and in 29 crystals whose d ln m/d ln V was 1 or more, another meta-GGA found no magnetic order in half, and typically differed by a factor of two in the rest."}, "notes": ["r²SCAN can give V, Cr or Mn moments that are too large, or that the real metal lacks, and may then make it far too soft. In one test, on ten metals in which a third or more of the atoms were of those elements and had at least 1 μB, three bulk moduli were 24 to 43% below the measured ones, and the rest within 18%.", "The remaining notes are on the crystal's structure and ground state.", "r²SCAN puts the magnetic metals Cr, Fe and Co too low in energy beside many of their compounds, so one that has been made can seem unstable, most of all where that element is among its competing phases.", "r²SCAN can give a metal moments that are too large, or that the real one lacks, and can choose the wrong order.", "r²SCAN's large moments on Mn made several metals' volumes over 5% too large in our tests."], "values": {"log_moment_slope_with_log_volume": 0.75, "hydrostatic_bulk_modulus_GPa": 112}, "structure": {"cell": {"a": 7.385, "b": 7.688, "c": 11.566}, "sites": [["Mn", "8f", 0, 0.1235, 0.2496], ["Mn", "8f", 0, 0.1298, 0.919], ["Fe", "8f", 0, 0.1214, 0.5811], ["Ga", "8e", 0.25, 0.3739, 0.25], ["Ga", "16g", 0.2495, 0.1239, 0.0833]], "relaxed_in": "r²SCAN", "starting_structure": "a calculated one from the Alexandria database"}, "ground_state": {"method": "r²SCAN", "program": "dft", "energy_above_hull_meV_per_atom": 6, "magnetic_order": "antiferromagnetic"}, "notes_on_the_results": {"notes": ["With 2% less and more volume (steps of 0.02 in ln V), and the shape and atoms relaxed, in the same magnetic order, the pressure changes by +2.35 and −2.13 GPa, which is a bulk modulus of 112 GPa. Each 1% of volume changes a by 0.38%, b by 0.32% and c by 0.30%.", "The integral of the spin density's size, which is 1.72 μB per atom, changes by −1.51% when squeezed and by +1.47% when stretched, so d ln m/d ln V is 0.75."]}, "run_times": {"this_property": ["r²SCAN relaxation in a fixed cell, 6 runs (48 atoms, 150 k-points, spin-polarised): from 83 s (2 steps) to 4.8 min (3 steps) on 16 vCPUs (Intel Xeon), summing to 19 min."]}}